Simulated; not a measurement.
{"formula": "Li2Mg3Si2", "space_group": "R3m", "property": "spin–orbit splittings at the band edges", "method": {"name": "r²SCAN with spin–orbit coupling", "program": "dft", "known_error": "In our tests on 11 semiconductors with no atom heavier than tellurium, r²SCAN's split-off energies were typically 5% under the measured ones (in Carrier and Wei, arXiv:cond-mat/0403409), while its gaps are usually too narrow, and its spin splittings have had only one test against measurement (Sakano et al., arXiv:1205.3005)."}, "notes": ["The bands, and so the gap, were made self-consistent with spin–orbit coupling, with no atom moved.", "Coordinates of k are in the reciprocal axes of the conventional cell."], "caution": "The crystal's structure or ground state is in some doubt; see the notes after the results.", "structure": {"cell": {"a": 4.482, "c": 22.063}, "sites": [["Li", "3a", 0, 0, 0], ["Li", "3a", 0, 0, 0.3773], ["Mg", "3a", 0, 0, 0.1201], ["Mg", "3a", 0, 0, 0.6167], ["Mg", "3a", 0, 0, 0.8628], ["Si", "3a", 0, 0, 0.2456], ["Si", "3a", 0, 0, 0.7399]], "relaxed_in": "r²SCAN", "starting_structure": "a calculated one from the Materials Project"}, "values": {"r²SCAN_gap_without_the_coupling_eV": 0.23, "r²SCAN_gap_with_the_coupling_eV": 0.22, "valence_top_at": "Γ", "conduction_bottom_at": "zone-boundary point k = (0, 0.5, 1)", "valence_spin_splitting_meV": 0, "valence_spin_splitting_coefficient_α_eV_Å": "under 0.05", "conduction_spin_splitting_meV": 0, "conduction_spin_splitting_coefficient_α_eV_Å": "under 0.05"}, "ground_state": {"method": "r²SCAN", "program": "dft", "energy_above_hull_meV_per_atom": 11, "magnetic_order": "none"}, "notes_on_the_results": {"notes": ["Without the coupling, the valence edge at Γ has three levels within 125 meV. With it, the second pair of levels there lies 18 meV lower than the first, and the third 139 meV lower. The closest fit to one threefold level has a split-off energy of 31 meV. That doesn't count as a value, since unrelated levels can fit so small an energy by chance.", "Without the coupling, the conduction edge isn't a threefold level that lies clear of the other bands, so it gets no split-off energy.", "Spins at the valence edge: the band's two branches lie within 1 meV of each other. Near Γ they have no splitting that is linear in k, or one with a coefficient under 0.05 eV Å.", "Spins at the conduction edge: the band's two branches lie within 1 meV of each other. Near the zone-boundary point k = (0, 0.5, 1) they have no splitting that is linear in k, or one with a coefficient under 0.05 eV Å.", "The remaining notes are on the crystal's structure and ground state.", "In r²SCAN, a gap as narrow as this crystal's is often half the real one, or less."]}, "run_times": {"this_property": ["r²SCAN+SOC single point with band energies (7 atoms, 108 k-points, with a search for the band edges over many further k-points): 21 s on 16 vCPUs (Intel Xeon)."]}}